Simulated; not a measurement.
{"formula": "CeHCl2", "space_group": "P6_3/mmc", "property": "a calculation that gave no result", "of": {"calculation": "the peeling of one layer"}, "method": {"name": "the peeling of one layer, for the crystal as relaxed in r²SCAN+rVV10", "program": "The DFT code for the ground state"}, "notes": ["The remaining notes are on the crystal's structure and ground state.", "r²SCAN leaves the 4f electron of trivalent Ce at the Fermi level, which can make an insulator a metal. A partly filled 4f shell has several states in r²SCAN, and a calculation can end in one that is up to 0.1 eV per atom above the lowest.", "r²SCAN+rVV10 can choose the wrong magnetic order, or give one to a crystal that really has none."], "caution": "The crystal's structure or ground state is in some doubt; see the notes after the results.", "structure": {"cell": {"a": 3.968, "c": 12.852}, "sites": [["Ce", "2b", 0, 0, 0.25], ["H", "2c", "1/3", "2/3", 0.25], ["Cl", "4f", "1/3", "2/3", 0.6121]], "relaxed_in": "r²SCAN+rVV10", "starting_structure": "a calculated one from the Open Quantum Materials Database"}, "ground_state": {"method": "r²SCAN+rVV10", "program": "dft", "energy_above_hull_meV_per_atom": 0, "magnetic_order": "antiferromagnetic", "kind_of_order_is_decided_in_this_method": false}, "notes_on_the_results": {"notes": ["One of the crystal's layers was to be taken out into vacuum, but on the k-points that this needs, the crystal's electrons seem to have settled in another state than in its relaxation.", "The remaining notes are on the crystal's structure and ground state.", "The magnetic order is undecided, since the states that were compared may fill their orbitals differently.", "In its magnetic order, a distortion strains the crystal by up to 0.4% and shifts atoms by up to 0.01 Å, which is averaged out in the structure that is given.", "Beside the open 4f shell of trivalent Ce, the gap in r²SCAN+rVV10 usually opens at the 4f levels, and one of this size was typically a third of HSE06's in our tests."]}, "run_times": {"this_calculation": ["r²SCAN+rVV10 single point (16 atoms, 120 k-points, spin-polarised): 3.4 min on 4 vCPUs (Intel Xeon Platinum 8375C).", "r²SCAN+rVV10 single point (16 atoms, 120 k-points, spin-polarised): 44 s on one H100 GPU.", "Together these used 14 vCPU-minutes and 44 s of an H100."]}}